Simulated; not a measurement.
{"material": "amorphous Sb₁₀Se₆₉Te₂₁", "nominal_atomic_percent": {"Sb": 10.0, "Se": 69.0, "Te": 21.0}, "how_its_cells_were_made": "A learned potential (a NEP) cooled 6 melts of about 100 atoms (starting temperature 1200 K) at 0.7 K/ps, under 0.3 GPa, and another, PET-MAD, annealed them. VASP, in r²SCAN+rVV10 without spin, then relaxed each glass's atoms and volume at 0 K. The melts were cooled under a load, which was chosen to bring six trial glasses near their measured densities. So fast a quench leaves more disorder than a real glass has, and the composition may really crystallise or unmix.", "cell": "Number 5 of 6. One cell's values scatter about the glass's.", "atoms_in_the_cell": {"Sb": 10, "Se": 69, "Te": 21}, "structure": {"method": "A learned potential's quench, last relaxed in r²SCAN+rVV10 by our DFT code.", "cubic_cell_side_angstrom": 14.656, "positions_angstrom": {"Sb": [[7.35, 11.7, 7.93], [13.95, 10.81, 13.73], [7.12, 12.33, 14.42], [7.29, 2.52, 7.6], [14.03, 7.28, 10.54], [0.04, 13.17, 4.63], [0.28, 14.17, 0.91], [4.24, 7.5, 11.57], [8.96, 4.75, 0.88], [5.54, 3.52, 10.62]], "Se": [[6.0, 13.95, 7.73], [1.32, 5.42, 3.16], [2.2, 14.56, 2.55], [9.92, 11.35, 13.12], [14.55, 2.56, 1.13], [14.58, 9.6, 8.39], [11.96, 8.83, 11.15], [14.4, 2.98, 9.63], [11.95, 13.98, 12.9], [5.41, 8.81, 6.12], [7.35, 4.75, 9.01], [14.27, 12.97, 10.1], [0.86, 8.87, 12.97], [10.6, 6.63, 1.58], [8.76, 7.81, 6.2], [4.8, 2.36, 8.43], [2.94, 1.48, 10.93], [13.48, 0.92, 12.37], [7.24, 6.75, 0.78], [9.61, 0.39, 1.81], [13.57, 1.56, 4.97], [9.88, 2.41, 12.9], [3.59, 5.25, 10.41], [0.57, 8.3, 6.59], [5.97, 10.53, 12.87], [5.21, 10.79, 9.92], [8.7, 4.46, 12.86], [0.98, 2.2, 6.2], [2.61, 12.24, 7.52], [5.13, 2.24, 4.8], [2.56, 10.57, 4.05], [3.46, 10.26, 8.52], [1.96, 1.84, 13.01], [12.54, 6.49, 8.36], [11.74, 1.35, 1.51], [9.42, 12.71, 6.66], [1.21, 11.5, 11.13], [8.36, 12.37, 10.27], [8.86, 1.12, 3.89], [10.9, 7.43, 5.32], [13.29, 5.33, 12.14], [12.26, 12.38, 10.98], [3.2, 5.48, 6.33], [0.53, 7.27, 0.06], [3.89, 6.75, 14.1], [3.52, 3.02, 14.34], [4.72, 1.23, 0.67], [10.55, 3.25, 7.18], [12.93, 12.65, 6.44], [9.16, 8.69, 8.39], [10.44, 4.17, 5.04], [0.22, 10.55, 4.44], [1.2, 11.63, 0.62], [4.74, 12.77, 0.92], [11.43, 3.22, 14.59], [8.23, 4.82, 4.69], [7.14, 14.37, 12.76], [12.64, 9.19, 0.66], [13.06, 13.46, 2.59], [5.6, 5.25, 14.53], [6.91, 1.32, 14.47], [4.04, 13.97, 10.85], [12.46, 2.06, 10.46], [11.73, 9.63, 5.61], [3.92, 7.11, 3.11], [0.8, 1.29, 8.29], [8.43, 1.73, 9.87], [8.92, 9.49, 1.8], [6.73, 7.03, 11.34]], "Te": [[0.82, 5.8, 7.31], [9.21, 11.35, 4.5], [2.81, 12.76, 12.7], [5.53, 10.79, 2.38], [1.59, 2.58, 2.95], [4.53, 12.92, 5.94], [12.03, 0.47, 6.62], [6.24, 7.77, 3.89], [8.11, 9.14, 12.21], [7.11, 12.84, 3.46], [10.39, 6.84, 11.82], [1.0, 5.32, 13.14], [2.8, 9.15, 1.93], [11.7, 9.62, 8.24], [4.88, 6.8, 7.64], [10.35, 5.4, 9.08], [12.8, 5.35, 1.66], [6.93, 2.83, 3.32], [10.67, 10.9, 0.86], [9.86, 14.32, 9.65], [13.77, 5.56, 4.31]]}}, "density": {"method": "The volume that VASP's r²SCAN+rVV10 gave after the learned potential's quench.", "known_error": "It was about 4% under the measured density in 32 chalcogenide glasses and films.", "g_per_cm3": 4.93}, "thermal_conductivity": {"method": "Calculated by the harmonic theory of Allen and Feldman, in r²SCAN+rVV10 without spin, by our plane-wave PAW DFT code. That relaxed the cell's atoms again at its volume, to 0.003 eV/Å, and found its force constants by perturbation theory, at 300 eV and Γ. They were interpolated to 4×4×4 wavevectors. The long-ranged forces of the Born charges are left out in this cell, where the filled and empty levels at that k-point, which may be a defect's, lie within 0.5 eV, and the levels there are smeared by 0.05 eV. A mode's diffusivity sums its couplings to the others by the heat flux, and we gave that sum's delta function a Gaussian's standard deviation of 0.3 meV, which is four spacings of the lower half of the modes. The modes have Bose–Einstein statistics, and the structure is frozen at every temperature. Anharmonicity, the long free paths of sound waves, any electrons' heat and a film's interfaces are left out.", "known_error": "It usually reads low, and it failed its check on changes. For about 35 chalcogenide glasses and films at room temperature, it gave a median of about 0.75 of the measured value, and 0.6 to 1.15 for eight in ten. Most bulk selenides read about 0.7, as did Ge₂Sb₂Te₅, the best-measured film, while one laboratory's films and two Te-rich glasses mostly read high. It followed the changes among bulk Ge–Ga–Se glasses, but among like tellurides it did worse than assuming none. Other temperatures are unchecked, and many such glasses soften or crystallise below 600 K.", "at_300_k_w_per_m_k": 0.147, "along_x_y_and_z_at_300_k_w_per_m_k": [0.156, 0.153, 0.133], "by_temperature_w_per_m_k": {"100 K": 0.138, "150 K": 0.143, "200 K": 0.146, "250 K": 0.147, "300 K": 0.147, "400 K": 0.148, "500 K": 0.148, "600 K": 0.149}}, "run_times": ["r²SCAN+rVV10 relaxation, perturbation theory and Allen–Feldman sums in our DFT code (100 atoms): 1,157 s on 16 vCPUs (AMD EPYC)."]}